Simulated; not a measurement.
{"conductor": "PtSi (MnP type)", "space_group": "Pnma (62)", "shape": "a free-standing wire along [010]", "atoms_in_the_bare_cut's_repeat": "Pt3Si3", "nominal_diameter_nm_at_r²SCAN's_lattice": 0.57, "series": ["The wires of PtSi (MnP type) along [010]"], "about": "The ballistic conductance counts the channels that are open along the current, with the atoms at rest. It's the most that this perfect periodic structure could pass, with ideal contacts, and isn't a resistivity: a real line conducts far less once it's longer than a mean free path, and roughness can scatter its surface's states most.", "method": "Plane-wave PAW DFT in VASP, in r²SCAN, PBEsol, RPBE and PBEsol+SOC, at 450 eV, with the datasets Si and Pt, about 11 Å of vacuum and no dipole correction. The structure is r²SCAN's, and in PBEsol and RPBE it's scaled evenly to that method's own bulk volume, without being relaxed again. PBEsol+SOC adds spin–orbit coupling to PBEsol's converged potential, without further self-consistency. The self-consistent run, which gives the work function, has a Gaussian smearing of 0.06 eV, and k-points that span 60 Å or more. In its fixed potential we took the bands and their slopes at 74 k-points in r²SCAN, on a mesh that is 5 times as fine near the Fermi level. Our own script then continued each level linearly across its cell of that mesh, found the chemical potential at 300 K, and averaged the number of open channels over the electrons' energies. The bulk's values are calculated likewise, along the same direction. The nominal diameter and cross-section are those of a cylinder that holds the conductor's atoms at the bulk's mean volume for an atom. The excess energy is at 0 K, over as much of the bulk crystal as its atoms make. 1 fΩ m² is 10⁻¹⁵ Ω m², and one quantum is 77.5 µS.", "structure_found_by": "Of the round cuts of about this diameter through the crystal, we took the one that breaks the fewest bonds for its girth and keeps near the formula, by a count of bonds and not by DFT. It keeps r²SCAN's bulk lattice along its axis, in the shortest repeat. PBEsol relaxed all its atoms, both as cut and from a shaken start with no symmetry. The shaken one ended no lower, to within 4 meV, so r²SCAN then relaxed the other. Longer repeats and other packings weren't searched, so it needn't be the lowest form, and a real wire might reconstruct or break up. r²SCAN's relaxation has 0.1 eV of smearing, and k-points that span 80 Å or more. With those it also tried a start with parallel moments and one with mixed signs. No moment of 0.1 μB stayed that lowers the cell by 3 meV. r²SCAN's final run at that structure had no spin and a conductance along [010] of 0.918 per fΩ m². Another start ended 7 meV lower, with a largest moment of 0.07 μB and a conductance along [010] of 0.866 per fΩ m². On k-points that span 150 Å, a new start gained 2.1 meV at best. We then relaxed it once more, from that other start, with those k-points and the final run's smearing, and with each stage taking the last one's density. It then lay 3 meV below the first of those two states. The results are all at this last structure, where the other methods have no spin, unless a start from r²SCAN's moments, scaled up, ended over 3 meV lower, and a gain of under 30 meV held on denser k-points (PBEsol+SOC had no such start). Another magnetic order may be lower still.", "tests": "Our sums gave free electrons' exact conductance within 1% in one, two and three dimensions, but they can miscount at a node or a small gap, usually upwards, unless the mesh there is very fine. Several metals' bulk conductances are within about 1% of those that a second code, our DFT code, gave by another method, and CoSi's and CuAl2's within 3%. A finer mesh moved most tested bulks' by at most about 1%. In six wires, of Cu, Ru, Mo, NiAl, CoSi and NbAs, a cutoff of 600 eV, 5 Å more vacuum or denser k-points in the self-consistent run moved r²SCAN's conductance by at most 1.3%, its excess energy by 0.2% and its work function by 0.09 eV (2%). Two other settings matter more. ", "lab_check": "The conductance hasn't been checked against measurements. The work functions missed our check, on 24 clean faces of ten elements, in films of 1.5 nm or more, against Derry, Kern and Worth's recommended values (as arXiv:1902.07811 quotes them). On average r²SCAN's were 0.28 eV (5.9%) off, PBEsol's 0.20 eV (4.2%) and RPBE's 0.41 eV (8.7%), mostly too low, where our mark was 5%. Their changes between faces were 38 to 43% off, against a mark of 35%, though about 89% had the right sign.", "doubts": ["Some of these results are doubtful; see the notes after them."], "results": {"r²SCAN": {"ballistic_conductance_along": {"[010]": {"in_quanta_of_2e2_over_h": 2.86, "per_area_of_the_cross_section_per_fOhm_m2": 0.882, "the_bulk's_per_fOhm_m2": 0.429, "over_the_bulk's": 2.05, "quanta_with_the_chemical_potential_shifted_by_eV": {"-0.2": 3.51, "-0.1": 3.14, "+0.1": 2.09}, "percent_in_the_up_spin": 47, "conductivity_over_the_bulk's_if_all_states_had_one_lifetime": 1.81}}, "density_of_states_at_the_chemical_potential_per_eV_and_atom_of_the_conductor": 0.623, "the_bulk's_density_of_states": 0.222, "work_function_eV": 4.7, "excess_energy_eV_per_atom": 1.074, "excess_energy_per_nominal_surface_J_m2": 1.61, "moments_in_the_atoms'_spheres_muB": {"least": 0.01, "most": 0.07, "sum": 0.2}}, "PBEsol": {"lengths_scaled_by": 0.9954, "ballistic_conductance_along": {"[010]": {"in_quanta_of_2e2_over_h": 3.11, "per_area_of_the_cross_section_per_fOhm_m2": 0.97, "the_bulk's_per_fOhm_m2": 0.434, "over_the_bulk's": 2.23, "quanta_with_the_chemical_potential_shifted_by_eV": {"-0.2": 3.57, "-0.1": 3.42, "+0.1": 2.15, "+0.2": 1.3}, "conductivity_over_the_bulk's_if_all_states_had_one_lifetime": 1.78}}, "density_of_states_at_the_chemical_potential_per_eV_and_atom_of_the_conductor": 0.974, "the_bulk's_density_of_states": 0.233, "work_function_eV": 4.73, "excess_energy_eV_per_atom": 1.162, "excess_energy_per_nominal_surface_J_m2": 1.76}, "RPBE": {"lengths_scaled_by": 1.0107, "ballistic_conductance_along": {"[010]": {"in_quanta_of_2e2_over_h": 2.98, "per_area_of_the_cross_section_per_fOhm_m2": 0.9, "the_bulk's_per_fOhm_m2": 0.425, "over_the_bulk's": 2.12, "quanta_with_the_chemical_potential_shifted_by_eV": {"-0.2": 3.28, "-0.1": 3.07, "+0.1": 2.18, "+0.2": 1.56}, "conductivity_over_the_bulk's_if_all_states_had_one_lifetime": 1.64}}, "density_of_states_at_the_chemical_potential_per_eV_and_atom_of_the_conductor": 0.931, "the_bulk's_density_of_states": 0.243, "work_function_eV": 4.53, "excess_energy_eV_per_atom": 0.818, "excess_energy_per_nominal_surface_J_m2": 1.2}, "PBEsol+SOC": {"lengths_scaled_by": 0.9954, "ballistic_conductance_along": {"[010]": {"in_quanta_of_2e2_over_h": 2.75, "per_area_of_the_cross_section_per_fOhm_m2": 0.858, "the_bulk's_per_fOhm_m2": 0.407, "over_the_bulk's": 2.11, "quanta_with_the_chemical_potential_shifted_by_eV": {"-0.2": 2.97, "-0.1": 3.36, "+0.1": 2.13, "+0.2": 1.82}, "conductivity_over_the_bulk's_if_all_states_had_one_lifetime": 1.69}}, "density_of_states_at_the_chemical_potential_per_eV_and_atom_of_the_conductor": 0.842, "the_bulk's_density_of_states": 0.242}}, "agreement_on_the_conductance_per_area": {"[010]": {"range_across_methods_as_percent_of_their_mean": 12, "it_is": "above the bulk's in every method"}}, "inside_the_wire": {"about": "In r²SCAN. The shares of the conductance along [010] weigh each state by its projections on the atoms' spheres, which favour d orbitals.", "a_bond_joins_atoms_of_the_ideal_cut_within_A": 2.9, "percent_of_the_bulk's_bonds_lost": 42, "mean_change_in_a_bond's_length_percent": -2.1, "widest_distance_across_between_nuclei_A": 4.0, "percent_of_atoms_that_lost_a_bond": 100, "percent_of_the_conductance_on_those": 100}, "structure_in_r²SCAN": {"repeat_A": [[3.6133, 0.0, 0.0]], "currents'_directions": {"[010]": [1.0, 0.0, 0.0]}, "atoms_A": [["Pt", 2.71, 4.912, 5.828], ["Si", 0.903, 5.904, 7.004], ["Si", 2.71, 3.598, 8.024], ["Si", 0.903, 3.16, 5.589], ["Pt", 2.71, 1.955, 6.428], ["Pt", 0.903, 4.619, 8.956]]}, "notes_on_the_results": {"doubts": ["It has moments in r²SCAN, unlike the bulk in these runs. r²SCAN tends to overestimate a metal's moments, so they may be too large or spurious.", "Only r²SCAN's values are of a state with spin, as the other methods' final runs have none, which is part of their spread.", "In r²SCAN two starts ended in different states of the spins, and this is the lowest that we found."]}, "run_times": ["r²SCAN relaxation of a bulk crystal, in VASP, 2 runs (8 atoms): 146 to 396 s each on 16 vCPUs (AMD EPYC).", "r²SCAN bands of a bulk crystal, in VASP (8 atoms): 696 s on 32 vCPUs (AMD EPYC).", "PBEsol relaxation of a bulk crystal, in VASP, 2 runs (8 atoms): 35 to 185 s each on 16 vCPUs (Intel Xeon).", "PBEsol bands of a bulk crystal, in VASP (8 atoms): 383 s on 32 vCPUs (Intel Xeon).", "RPBE relaxation of a bulk crystal, in VASP, 2 runs (8 atoms): 37 to 181 s each on 16 vCPUs (AMD EPYC, Intel Xeon).", "RPBE bands of a bulk crystal, in VASP (8 atoms): 431 s on 32 vCPUs (AMD EPYC).", "PBEsol bands with spin–orbit coupling of a bulk crystal, in VASP (8 atoms): 1,578 s on 32 vCPUs (AMD EPYC).", "PBEsol relaxation of a wire, in VASP, 2 runs (6 atoms): 114 to 127 s each on 16 vCPUs (AMD EPYC).", "r²SCAN relaxation of a wire, in VASP (6 atoms): 209 s on 16 vCPUs (AMD EPYC).", "r²SCAN single point of a wire, in VASP, 8 runs (6 atoms): 59 to 525 s each on 16 vCPUs (AMD EPYC, Intel Xeon).", "r²SCAN bands of a wire, in VASP, 2 runs (6 atoms): 374 to 1,332 s each on 16 vCPUs (AMD EPYC).", "r²SCAN single point of a bulk crystal, in VASP (8 atoms): 244 s on 16 vCPUs (Intel Xeon).", "PBEsol bands of a wire, in VASP, 2 runs (6 atoms): 167 to 175 s each on 16 vCPUs (AMD EPYC).", "PBEsol single point of a bulk crystal, in VASP (8 atoms): 81 s on 16 vCPUs (AMD EPYC).", "RPBE bands of a wire, in VASP, 2 runs (6 atoms): 144 to 219 s each on 16 vCPUs (AMD EPYC).", "RPBE single point of a bulk crystal, in VASP (8 atoms): 89 s on 16 vCPUs (AMD EPYC).", "PBEsol bands with spin–orbit coupling of a wire, in VASP, 2 runs (6 atoms): 472 to 910 s each on 16 vCPUs (AMD EPYC).", "r²SCAN relaxation and then bands of a wire, in VASP (6 atoms): 1,501 s on 16 vCPUs (Intel Xeon).", "PBEsol single point of a wire, in VASP (6 atoms): 60 s on 16 vCPUs (Intel Xeon).", "RPBE single point of a wire, in VASP (6 atoms): 58 s on 16 vCPUs (Intel Xeon)."]}